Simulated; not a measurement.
{"formula": "Ag1.5Cu1.5PS4", "space_group": "Pmn2_1", "property": "random alloy", "of": {"alloy": "(Ag1-xCux)3PS4", "x": 0.5}, "method": {"name": "r²SCAN on a special quasirandom cell of 128 atoms, at 0 K and without the entropy of mixing; the gap is HSE06's without spin–orbit coupling, self-consistent on one k-point, plus what a dense mesh adds in the end members, and with degenerate band edges averaged", "program": "The DFT code, and icet 4.0 for the arrangement", "known_error": "In our tests on 80 compounds of Cu or Ag, HSE06 missed the measured gap by 0.35 eV on average, and was usually too narrow; in 15 alloys, mostly of tetrahedral semiconductors, its bowing was 0.2 eV off on average."}, "notes": ["A point with no name holds a band edge of an end member, and in the alloy may lie on a valley's slope.", "In so small a cell the nearest of the shared sites are filled in an ordered way, and not at random.", "The distances are means over each shared site's 4 nearest atoms.", "Ag is spread evenly over 2 kinds of site, though real atoms may prefer one.", "The formation energy is relative to fcc Ag, fcc Cu, black P (measured enthalpies usually start from red P or else from white P, which lies higher) and orthorhombic S₈.", "Coordinates of k are in the reciprocal axes of the conventional cell."], "values": {"band_gap_eV": 2.33, "band_gap_with_spin_orbit_eV": 2.32, "gap_type": "indirect", "valence_top_at": "zone-boundary point k = (0, 0.5, 0)", "conduction_bottom_at": "Γ", "least_direct_gap_eV": 2.42, "gaps_to_the_conduction_edge_at_other_points_eV": {"near k = (0, 0, 0.4)": 2.61}, "bowing_at_this_x_eV": 0.32, "end_members_gaps_in_this_structure_eV": {"Ag3PS4": 2.24, "Cu3PS4": 2.25}, "mixing_energy_meV_per_atom": 20.8, "interaction_parameter_eV_per_shared_site": 0.222, "formation_energy_eV_per_atom": -0.298, "density_g_per_cm3": 4.5, "volume_Å3_per_atom": 19.19, "volume_above_vegards_law_percent": -0.2, "mean_nearest_neighbour_distances_Å": {"Ag–S": 2.53, "Cu–S": 2.32}}, "measured": ["Measured on undoped Ag1.5Cu1.5PS4 (alloy, Pmn21): band gap 2.37 eV (diffuse reflectance)."], "structure": {"cell": {"a": 7.481, "b": 6.532, "c": 6.285}, "sites": [[{"Ag": 0.5, "Cu": 0.5}, "2a", 0, 0.1475, 0], [{"Ag": 0.5, "Cu": 0.5}, "4b", 0.2422, 0.3166, 0.4805], ["P", "2a", 0, 0.8189, 0.4964], ["S", "2a", 0, 0.1132, 0.6164], ["S", "2a", 0, 0.8143, 0.168], ["S", "4b", 0.2276, 0.6677, 0.6043]], "relaxed_in": "r²SCAN", "starting_structure": "one between the relaxed Ag3PS4 and Cu3PS4, both begun in the structure of Ag3PS4, which is a measured one from the Crystallography Open Database"}, "ground_state": {"method": "r²SCAN", "program": "dft", "energy_above_hull_meV_per_atom": 21}, "notes_on_the_results": {"notes": ["The bowing is of the gap from zone-boundary point k = (0, 0.5, 0) to Γ, which is 2.44 eV in Ag3PS4 and 2.37 in Cu3PS4.", "The structure is the supercell's average, in Ag3PS4's symmetry, and the atoms lie up to 0.39 Å from its sites. A learned potential took the relaxation's first steps, and DFT finished it.", "Another structure of this formula, one from the Materials Project in space group P1, lies 16 meV per atom below the crystal. That structure has a formation energy of −0.314 eV per atom and 19.2 Å³ per atom, and is listed with 16 atoms in its primitive cell. On its own mesh of k-points, that structure's gap is 1.5 eV in r²SCAN."]}, "run_times": {"this_property": ["r²SCAN single point, 3 runs (16 atoms): from 16 s (36 k-points, spin-polarised) to 82 s (120 k-points) on 4 vCPUs, summing to 1.9 min.", "r²SCAN relaxation, 2 runs (16 atoms): 61 s (3×3×3 k-mesh, 6 steps) and 1.9 min (36 k-points, 9 steps) on 4 vCPUs (Intel Xeon).", "r²SCAN single point with band energies (16 atoms, 36 k-points, bands at 55 k-points): 20 s on 16 vCPUs (AMD EPYC).", "r²SCAN single point with band energies (16 atoms, 36 k-points, bands at 4 k-points): 23 s on 4 vCPUs (Intel Xeon).", "The learned potential PET-MAD, first guess at the structure, which DFT may not use (16 atoms): 13 s on 4 vCPUs (Intel Xeon).", "r²SCAN single point, 5 runs (16 atoms): from 23 s (36 k-points, spin-polarised) to 33 s (64 k-points) on 4 vCPUs (AMD EPYC), summing to 2.2 min.", "r²SCAN relaxation, 2 runs (16 atoms): 20 s (36 k-points, 4 steps) and 23 s (24 k-points, 6 steps) on 4 vCPUs (AMD EPYC).", "r²SCAN relaxation (128 atoms, 2×2×2 k-mesh, 6 steps): 3.4 min on 16 vCPUs (AMD EPYC).", "r²SCAN single point with band energies, 2 runs: 14 s (16 atoms, 36 k-points, bands at 73 k-points) and 40 s (128 atoms, 1 k-point, bands at 3 k-points) on 16 vCPUs (AMD EPYC).", "r²SCAN single point with band energies, 3 runs (16 atoms): from 10 s (8 k-points, bands at 3 k-points) to 21 s (36 k-points, bands at 27 k-points) on 4 vCPUs (AMD EPYC), summing to 43 s.", "The learned potential PET-MAD, relaxations of the shaken end members, with the choice of their supercell (128 atoms): 1.9 min on 4 vCPUs (AMD EPYC).", "HSE06 single point with band energies, 4 runs (16 atoms, bands at 3 k-points): from 29 s to 36 s (both of those: 8 k-points) on 16 vCPUs (AMD EPYC), summing to 2.2 min.", "icet and the learned potential PET-MAD, search for a special quasirandom structure, and its relaxation to start DFT from (128 atoms): 1.7 min on 4 vCPUs (Intel Xeon).", "r²SCAN+SOC single point with band energies, 2 runs (16 atoms, 8 k-points, bands at 3 k-points): 34 to 36 s each on 4 vCPUs (AMD EPYC).", "HSE06 single point with unfolded bands (128 atoms, 1 k-point, bands at 3 k-points): 51 min on 32 vCPUs (AMD EPYC).", "Together these used 30 vCPU-hours.", "Its runs, timed or not, include those on its pure end members."]}}